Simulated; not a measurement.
{"property": "hyperfine couplings of a paramagnetic defect, as ESR and ENDOR would see them", "host": "β-Ga₂O₃", "formula": "Ga2O3", "defect": "F on a site of O next to Li on a site of Ga", "symbol": "F_O–Li_Ga", "charge": 1, "spin_S": "1", "lies_on": "site 1 of Ga's 2 kinds (4 O at a mean 1.84 Å in the crystal) and site 1 of O's 3 kinds (3 Ga at a mean 1.91 Å in the crystal)", "method": "Every coupling is calculated by DFT, and not measured, in the plane-wave PAW program VASP 6.6.1 (a patched build), with the tensors as in Szász, Hornos, Marsman and Gali (Phys. Rev. B 88, 075202). Each is under its method's name: the screened hybrid HSE06; DD-PBE0, an unscreened hybrid with a share of 1/ε∞ = 0.265 of exact exchange (with ε∞ from r²SCAN in our DFT code); the meta-GGA r²SCAN; or the GGA PBEsol. With less exact exchange a trapped carrier tends to spread further. The cell has 170 sites, on r²SCAN's lattice from our DFT code, with the Γ point alone, a cutoff of 435 eV and the PAW files F, Ga_d_GW, Li_sv_GW and O. The starting structure and the spin came from an earlier search over sites, shapes and spins, in r²SCAN and HSE06 in our DFT code. HSE06 relaxed it at that spin, aiming at forces under 0.05 eV/Å. Each method was then made self-consistent at that one structure and spin, from HSE06's orbitals. The contact term includes VASP's perturbative term for the core's polarisation at F and O, which VASP finds with a GGA's potential in every method. It leaves out the frozen core's polarisation at Ga. No zero-field splitting is given, since this method can't give one for spins on heavier atoms or on separate anions. The calculation is scalar-relativistic, with no spin–orbit coupling, and so has no g shift and no orbital term. It has no vibrations either. Nuclear spins, moments and abundances are from EasySpin's table, after Stone (IAEA INDC(NDS)-0658 and 0650).", "lab_check": "For nuclei other than transition-metal guests' own, the method passed its check against 73 measured couplings of 45 centres: HSE06's median error in a coupling's size was 7%, with 65 within 30%. DD-PBE0's was 7%, r²SCAN's 10% and PBEsol's 19%. HSE06's median error in 16 measured quadrupole couplings' sizes was 8%, and 58 of 71 centres had the point group of their source's model. Signs weren't checked, and many of the measured values were read from abstracts or from others' tables. Another 8 measured centres have no finished calculation.", "known_error": "In tests in HSE06 on a few centres, the largest coupling of the atom with the most spin changed by up to 7% in a cell twice as large (5 centres, in SiC, AlN, Si₃N₄ and HfO₂), by up to 3% with a higher cutoff and finer grids (9 centres), and by under 1% when relaxed further (10). In the first two of those tests, weaker couplings changed by up to 11% and 6%. All of those were at the Γ point. For five more centres in smaller cells of InGaZnO₄, In₂O₃ and ZnO, three of them at a mean-value point, the higher cutoff and finer grids changed none by over 4%. In narrower gaps the spin reaches further, and the errors are larger: for Se⁺ in Si, in PBEsol, 512 sites on a mesh changed the nearest Si's coupling by about 20%, and a weaker one by over a factor of two. Each PAW file was tested on a few small radicals or free ions, against all-electron X2C in PySCF in the same functional, with the coupling's operator by our own code. Each isotope below has VASP's error in a for the worst test with s-like spin, and for the worst with pure p or d spin, whose a comes from polarisation alone, where there was such a test. Those errors are percentages of the all-electron HSE06 value, and a positive one lies on the side away from zero. With p or d spin, much of r²SCAN's and PBEsol's difference from HSE06 in a is this error in the core's treatment, so b and the atoms' spins compare the functionals more fairly. The field gradients weren't tested in that way. Quadrupole couplings of B, Zn, Ga, Ge and In may be somewhat off. Searching 61 defects again, with three times the random moves, found a lower state at 7 of their 183 stable charges (4%).", "definitions": "Couplings are for H = S·A·I, with the state's whole spin S, and include the sign of the isotope's magnetic moment. The isotropic part a is the contact term. The axial part b is half of the dipolar principal value of largest size, so an axial tensor has a + 2b along its axis and a − b across it. At g = 2, 28.0 MHz splits a line by 1 mT. Vzz is the electric field gradient's principal value of largest size, and η is |Vxx − Vyy|/|Vzz|. In the methods other than HSE06, b and Vzz are from the principal values whose axes lie nearest to HSE06's. An atom's spin is the net spin, in electrons, of all the space that is nearer to it than to any other atom, so a vacancy's is shared among its neighbours. The parts by angular momentum are those within its PAW sphere, which misses much of a diffuse orbital and can take in some of a neighbour's. Places are in Å from the defect's middle. They and the axes are in the Cartesian frame of the primitive cell below. A small v is a vacancy.", "notes": ["The quadrupole coupling of Li may be somewhat too large. "], "structure_in_HSE06": {"in_words": "One F lies on a 3-fold site of O, with 1 Li at 1.88 Å, 2 Ga at 2.04 Å and 1 O at 2.58 Å. One Li lies on a 4-fold site of Ga, with 3 O at 1.83 to 1.93 Å and 1 F at 1.88 Å. Those two atoms are 1.88 Å apart.", "atoms_as_element_x_y_z_spin": ["F 0.14 0.00 0.93 0.00", "Li -0.14 0.00 -0.93 -0.01", "O 1.14 0.00 -2.24 0.00", "O -1.27 -1.53 -1.26 0.82", "O -1.27 1.53 -1.25 0.82", "Ga -0.20 -1.58 2.17 0.00", "Ga -0.20 1.58 2.18 0.00", "O -0.36 0.01 3.46 0.00"]}, "spin_on_all_atoms_by_element": {"HSE06": {"F": 0.0, "Ga": -0.04, "Li": -0.01, "O": 2.04}, "DD-PBE0": {"F": 0.0, "Ga": -0.04, "Li": -0.01, "O": 2.04}, "r²SCAN": {"F": 0.0, "Ga": -0.04, "Li": -0.01, "O": 2.05}, "PBEsol": {"F": 0.0, "Ga": -0.03, "Li": 0.0, "O": 2.04}}, "isotopes": {"¹⁹F": {"I": "1/2", "γ/2π_MHz/T": 40.078, "natural_abundance_percent": 100.0, "tests_on_radicals": {"with s-like spin": {"all_electron_a_in_HSE06_MHz": 999, "VASP's_error_percent": {"HSE06": -1, "r²SCAN": 7, "PBEsol": 0}}, "with pure p spin": {"all_electron_a_in_HSE06_MHz": 153, "VASP's_error_percent": {"HSE06": 32, "r²SCAN": 205, "PBEsol": 59}}, "VASP's_error_in_b_in_HSE06_percent": 1}}, "⁷Li": {"I": "3/2", "γ/2π_MHz/T": 16.548, "Q_barn": -0.04, "natural_abundance_percent": 92.41, "tests_on_radicals": {"with s-like spin": {"all_electron_a_in_HSE06_MHz": 385, "VASP's_error_percent": {"HSE06": -5, "r²SCAN": -7, "PBEsol": -4}}}}, "¹⁷O": {"I": "5/2", "γ/2π_MHz/T": -5.774, "Q_barn": -0.0256, "natural_abundance_percent": 0.038, "tests_on_radicals": {"with s-like spin": {"all_electron_a_in_HSE06_MHz": -275, "VASP's_error_percent": {"HSE06": 3, "r²SCAN": 15, "PBEsol": 6}}, "with pure p spin": {"all_electron_a_in_HSE06_MHz": -58.8, "VASP's_error_percent": {"HSE06": 5, "r²SCAN": 69, "PBEsol": 19}}, "VASP's_error_in_b_in_HSE06_percent": 2}}, "⁶⁹Ga": {"I": "3/2", "γ/2π_MHz/T": 10.248, "Q_barn": 0.171, "natural_abundance_percent": 60.108, "tests_on_radicals": {"with s-like spin": {"all_electron_a_in_HSE06_MHz": 1783, "VASP's_error_percent": {"HSE06": -1, "r²SCAN": -3, "PBEsol": 0}}, "with pure p spin": {"all_electron_a_in_HSE06_MHz": -310, "VASP's_error_percent": {"HSE06": 22, "r²SCAN": 31, "PBEsol": 5}}, "VASP's_error_in_b_in_HSE06_percent": -2}}}, "about_the_shells": "No symmetry was imposed on the runs. The approximate point group has those of the crystal's operations that keep the nearby atoms within 0.07 Å (0.2 Å in a flexible network, if its bonds match), and the main spins and their couplings within 15%, in HSE06 or on a mesh if one was run. Spins and tensors are averaged over it, since the supercell and its k-point often have less symmetry than the defect. Where they split like nuclei by more than that, the group found is too low. A shell is the nuclei of one element that lie about as far from the defect's middle and whose principal values match within about 5% of the largest, by symmetry or by chance. Its values are their mean, and its place, neighbours and axis are those of one of them. Only the defect's own atoms, those with the most spin and the most strongly coupled are given, and none that lies nearly as close to the defect's image in the next cell. The values are for one frozen structure, whose spin can be gathered on fewer atoms than ESR finds. A real centre that hops or tunnels between like distortions shows their average, and one on another of the host's sites may differ.", "approximate_point_group": "Cs", "shells": [{"nucleus": "¹⁹F", "count": 1, "role": "the defect's own", "place_Å": "0.14 0.00 0.93", "from_the_nearest_atom_with_the_most_spin_Å": 3.02, "neighbours": "1 Li at 1.88 Å and 2 Ga at 2.04 Å", "spin_on_each_atom": {"HSE06": 0.002, "DD-PBE0": 0.002, "r²SCAN": 0.002, "PBEsol": 0.002}, "spin_in_its_sphere_in_HSE06": {"p": 0.002}, "isotropic_a_MHz": {"HSE06": -0.68, "DD-PBE0": -0.71, "r²SCAN": -1.9, "PBEsol": -2.79}, "core's_part_of_a_in_HSE06_MHz": -1.77, "axial_b_MHz": {"HSE06": 3.48, "DD-PBE0": 3.48, "r²SCAN": 3.58, "PBEsol": 3.27}, "principal_values_in_HSE06_MHz": [6.29, -5.57, -2.75], "axis_of_b_in_HSE06": "0.54 0.00 0.84"}, {"nucleus": "⁷Li", "count": 1, "role": "the defect's own", "place_Å": "-0.14 0.00 -0.93", "from_the_nearest_atom_with_the_most_spin_Å": 1.93, "neighbours": "3 O at 1.83 to 1.93 Å and 1 F at 1.88 Å", "spin_on_each_atom": {"HSE06": -0.005, "DD-PBE0": -0.005, "r²SCAN": -0.007, "PBEsol": -0.004}, "spin_in_its_sphere_in_HSE06": {"s": -0.001, "p": -0.002}, "isotropic_a_MHz": {"HSE06": -2.99, "DD-PBE0": -3.06, "PBEsol": -1.9}, "axial_b_MHz": {"HSE06": -1.23, "DD-PBE0": -1.25, "r²SCAN": -1.08, "PBEsol": -0.9}, "principal_values_in_HSE06_MHz": [-5.45, -2.93, -0.6], "quadrupole_coupling_eQVzz/h_MHz": {"HSE06": 0.16, "DD-PBE0": 0.16, "r²SCAN": 0.15, "PBEsol": 0.13}}, {"nucleus": "¹⁷O", "count": 2, "role": "the one with the most spin in HSE06", "place_Å": "-1.27 -1.53 -1.26", "neighbours": "2 Ga at 1.89 to 2.01 Å and 1 Li at 1.93 Å", "spin_on_each_atom": {"HSE06": 0.819, "DD-PBE0": 0.829, "r²SCAN": 0.744, "PBEsol": 0.627}, "spin_in_its_sphere_in_HSE06": {"s": 0.013, "p": 0.665}, "isotropic_a_MHz": {"HSE06": -30.4, "DD-PBE0": -31.1, "r²SCAN": -51.4, "PBEsol": -16.5}, "core's_part_of_a_in_HSE06_MHz": 53.5, "axial_b_MHz": {"HSE06": -62.6, "DD-PBE0": -63.3, "r²SCAN": -57.6, "PBEsol": -47.6}, "principal_values_in_HSE06_MHz": [-156, 32.7, 31.6], "axis_of_b_in_HSE06": "-0.25 0.02 0.97", "quadrupole_coupling_eQVzz/h_MHz": {"HSE06": -12.3, "DD-PBE0": -12.5, "r²SCAN": -10.7, "PBEsol": -7.86}, "η_in_HSE06": 0.51}, {"nucleus": "¹⁷O", "count": 2, "place_Å": "-0.75 1.53 -3.67", "from_the_nearest_atom_with_the_most_spin_Å": 2.48, "neighbours": "3 Ga at 1.85 to 2.00 Å", "spin_on_each_atom": {"HSE06": 0.14, "DD-PBE0": 0.134, "r²SCAN": 0.173, "PBEsol": 0.206}, "spin_in_its_sphere_in_HSE06": {"s": 0.005, "p": 0.126}, "isotropic_a_MHz": {"HSE06": -18.3, "DD-PBE0": -18.3, "r²SCAN": -21.4, "PBEsol": -13.7}, "core's_part_of_a_in_HSE06_MHz": 10.5, "axial_b_MHz": {"HSE06": -12.4, "DD-PBE0": -11.9, "r²SCAN": -14.8, "PBEsol": -16.6}, "principal_values_in_HSE06_MHz": [-43.0, -5.95, -5.84], "axis_of_b_in_HSE06": "-0.23 0.01 0.97", "quadrupole_coupling_eQVzz/h_MHz": {"HSE06": 3.18, "DD-PBE0": 3.3, "r²SCAN": 2.48, "PBEsol": 2.03}, "η_in_HSE06": 0.11}, {"nucleus": "⁶⁹Ga", "count": 2, "place_Å": "-0.23 -3.07 -0.85", "from_the_nearest_atom_with_the_most_spin_Å": 1.89, "neighbours": "4 O at 1.82 to 1.89 Å", "spin_on_each_atom": {"HSE06": -0.006, "DD-PBE0": -0.006, "r²SCAN": -0.007, "PBEsol": -0.004}, "spin_in_its_sphere_in_HSE06": {"s": -0.005, "p": -0.01, "d": 0.004}, "isotropic_a_MHz": {"HSE06": -39.4, "DD-PBE0": -39.2, "r²SCAN": -40.2, "PBEsol": -35.7}, "axial_b_MHz": {"HSE06": 0.62, "DD-PBE0": 0.63, "r²SCAN": 0.68, "PBEsol": 0.71}, "principal_values_in_HSE06_MHz": [-40.4, -39.6, -38.1], "axis_of_b_in_HSE06": "-0.29 0.03 0.96", "quadrupole_coupling_eQVzz/h_MHz": {"HSE06": 23.7, "DD-PBE0": 24.1, "r²SCAN": 20.9, "PBEsol": 17.9}, "η_in_HSE06": 0.97}, {"nucleus": "⁶⁹Ga", "count": 2, "place_Å": "-3.27 -1.52 -1.51", "from_the_nearest_atom_with_the_most_spin_Å": 2.01, "neighbours": "6 O at 1.93 to 2.07 Å", "spin_on_each_atom": {"HSE06": -0.006, "DD-PBE0": -0.006, "r²SCAN": -0.007, "PBEsol": -0.005}, "spin_in_its_sphere_in_HSE06": {"s": -0.003, "p": -0.006}, "isotropic_a_MHz": {"HSE06": -28.6, "DD-PBE0": -28.3, "r²SCAN": -30.0, "PBEsol": -29.2}, "axial_b_MHz": {"HSE06": -0.27, "DD-PBE0": -0.28, "r²SCAN": -0.31, "PBEsol": -0.27}, "principal_values_in_HSE06_MHz": [-29.1, -28.4, -28.2], "axis_of_b_in_HSE06": "0.89 -0.35 -0.28", "quadrupole_coupling_eQVzz/h_MHz": {"HSE06": 10.6, "DD-PBE0": 10.6, "r²SCAN": 10.1, "PBEsol": 10.3}, "η_in_HSE06": 0.95}, {"nucleus": "⁶⁹Ga", "count": 1, "place_Å": "-1.70 0.00 -4.12", "from_the_nearest_atom_with_the_most_spin_Å": 3.27, "neighbours": "4 O at 1.83 to 1.86 Å", "spin_on_each_atom": {"HSE06": -0.004, "DD-PBE0": -0.004, "r²SCAN": -0.004, "PBEsol": -0.002}, "spin_in_its_sphere_in_HSE06": {"s": -0.002, "p": -0.003, "d": 0.001}, "isotropic_a_MHz": {"HSE06": -18.8, "DD-PBE0": -18.0, "r²SCAN": -25.1, "PBEsol": -24.6}, "axial_b_MHz": {"HSE06": 0.41, "DD-PBE0": 0.41, "r²SCAN": 0.58, "PBEsol": 0.64}, "principal_values_in_HSE06_MHz": [-19.2, -19.1, -17.9], "axis_of_b_in_HSE06": "-0.16 0.00 0.99", "quadrupole_coupling_eQVzz/h_MHz": {"HSE06": -16.4, "DD-PBE0": -16.4, "r²SCAN": -16.2, "PBEsol": -16.2}, "η_in_HSE06": 0.95}, {"nucleus": "⁶⁹Ga", "count": 2, "place_Å": "-1.70 -3.05 -4.17", "from_the_nearest_atom_with_the_most_spin_Å": 3.31, "neighbours": "4 O at 1.83 to 1.86 Å", "spin_on_each_atom": {"HSE06": -0.002, "DD-PBE0": -0.002, "r²SCAN": -0.002, "PBEsol": -0.001}, "spin_in_its_sphere_in_HSE06": {"s": -0.001, "p": -0.002, "d": 0.001}, "isotropic_a_MHz": {"HSE06": -8.81, "DD-PBE0": -8.49, "r²SCAN": -11.8, "PBEsol": -11.6}, "axial_b_MHz": {"HSE06": 0.27, "DD-PBE0": 0.26, "r²SCAN": 0.33, "PBEsol": 0.36}, "principal_values_in_HSE06_MHz": [-9.14, -9.01, -8.28], "axis_of_b_in_HSE06": "-0.11 0.34 0.93", "quadrupole_coupling_eQVzz/h_MHz": {"HSE06": 17.4, "DD-PBE0": 17.4, "r²SCAN": 17.1, "PBEsol": 17.3}, "η_in_HSE06": 0.8}], "agreement_between_methods": {"about": "Each is against HSE06. The overlap is 1 − Σ|s − s′|/Σ(|s| + |s′|) over all atoms, and is 1 where their spins are the same. The counts and the mean are over the shells above that have a principal value of 5 MHz or more in HSE06, and the mean is of the changes' sizes, in the principal value whose axis lies nearest to that of HSE06's largest. DD-PBE0 has nearly HSE06's share of exact exchange in this host, so their agreement is little test.", "DD-PBE0": {"overlap_of_the_atoms'_spins": 0.99, "shells_with_the_same_sign_of_a": "8 of 8", "same_strongest_shell": true, "mean_change_in_the_largest_principal_value_percent": 2}, "r²SCAN": {"overlap_of_the_atoms'_spins": 0.93, "shells_with_the_same_sign_of_a": "7 of 7", "same_strongest_shell": true, "mean_change_in_the_largest_principal_value_percent": 17}, "PBEsol": {"overlap_of_the_atoms'_spins": 0.82, "shells_with_the_same_sign_of_a": "8 of 8", "same_strongest_shell": true, "mean_change_in_the_largest_principal_value_percent": 23}}, "host_crystal": {"space_group": "C2/m", "primitive_cell_Å": ["0.0000 3.0398 0.0000", "-1.3888 0.0000 5.6410", "6.1283 -1.5199 0.0022"], "supercell_matrix": [[-2, -2, -1], [-4, 1, 0], [1, -1, -2]], "nearest_image_Å": 12.6}, "run_times": ["a rough start in PBEsol or PBEsol+U, an HSE06 relaxation, and the couplings in HSE06 and then in the three other methods, in VASP (170 atoms): 5,683 s on 32 vCPUs (Intel Xeon)."]}